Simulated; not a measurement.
{"formula": "Ba4SrF10", "space_group": "I4/m", "property": "elastic stiffness", "method": {"name": "r²SCAN, from the stresses under strains of about 1% with the atoms relaxed, at 0 K", "program": "dft", "known_error": "In our tests of r²SCAN on semiconductors and insulators without moments, the bulk modulus was typically 6% from the measured one (167 crystals), and the shear modulus 4%, mostly too high (57)."}, "notes": ["The constants are the independent ones, in Voigt's notation, with x along a and y in the plane of a and b.", "The first three moduli are a polycrystal's, as Hill's means of Reuss's and Voigt's bounds, and they give the sound speeds and the Debye temperature. The hydrostatic bulk modulus is a single crystal's, in the limit of zero pressure. The minimum conductivity is Cahill's estimate of what vibrations alone would carry in the same solid fully disordered, at high temperature, and isn't the crystal's.", "An elastically stable crystal can still have unstable vibrations.", "The remaining notes are on the crystal's structure and ground state.", "The gap of a halide in r²SCAN is typically 25 to 35% too narrow, by our tests."], "values": {"bulk_modulus_GPa": 63.2, "shear_modulus_GPa": 26.8, "young_modulus_GPa": 70.5, "poisson_ratio": 0.31, "elastically_stable": true, "elastic_constants_GPa": {"C11": 99.0, "C12": 44.8, "C13": 45.5, "C33": 99.3, "C44": 26.8, "C66": 26.8, "C16": -0.1}, "density_g_per_cm3": 4.81, "hydrostatic_bulk_modulus_GPa": 63.2, "bulk_modulus_bounds_GPa": [63.2, 63.2], "shear_modulus_bounds_GPa": [26.8, 26.8], "universal_anisotropy_index": 0.0, "bulk_over_shear_modulus": 2.36, "young_moduli_along_x_y_z_GPa": [70.8, 70.8, 70.5], "linear_compressibilities_along_x_y_z_per_TPa": [5.31, 5.31, 5.21], "longitudinal_sound_speed_km_per_s": 4.54, "transverse_sound_speed_km_per_s": 2.36, "mean_sound_speed_km_per_s": 2.64, "debye_temperature_K": 295, "minimum_lattice_thermal_conductivity_W_per_m_K": 0.72}, "structure": {"cell": {"a": 9.664, "c": 6.119}, "sites": [["Ba", "8h", 0.2024, 0.3991, 0], ["Sr", "2a", 0, 0, 0], ["F", "4d", 0, 0.5, 0.25], ["F", "16i", 0.0967, 0.1931, 0.2406]], "relaxed_in": "r²SCAN", "starting_structure": "a calculated one from the Alexandria database"}, "ground_state": {"method": "r²SCAN", "program": "dft", "energy_above_hull_meV_per_atom": 8, "magnetic_order": "none"}, "run_times": {"this_property": ["r²SCAN relaxation in a fixed cell for the elastic constants, 5 runs (15 atoms, 81 k-points): from 6 s (1 step) to 15 s (3 steps) on 16 vCPUs (AMD EPYC), summing to 59 s."]}}